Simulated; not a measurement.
{"formula": "InAlN2", "space_group": "Pmc2_1", "property": "core-level binding energy in X-ray photoemission", "of": {"line": "Al 2p3/2"}, "method": {"name": "HSE06 without the valence electrons' spin–orbit coupling, with a core electron taken out of one atom in a supercell of 64 atoms, and the valence electrons relaxed (ΔSCF)", "program": "dft", "known_error": "In our tests without moments, this calculation in HSE06 missed 25 measured lines of B to Ti by 0.45 eV on average, mostly on the low side."}, "notes": ["The hole leaves the supercell charged. The DFT code adds 0.40 eV for its periodic images, with the electrons' permittivity of 5.4 to 5.6 that it gives in r²SCAN.", "Counted from the valence band's top, an energy tells as much of that top as of the atom's charge, and a spectrum that is counted from the Fermi level would lie higher.", "The energies are the calculation's own, with no measured line to set their scale. In the supercell, the DFT code's search for a lower state of the electrons was off. Satellites, vibrations and surfaces are left out.", "The remaining notes are on the crystal's structure and ground state.", "The gap in r²SCAN is typically 20 to 30% too narrow, by our tests."], "values": {"binding_energy_from_the_valence_band_top_eV": 71.1, "counted_from": "the valence band's top"}, "structure": {"cell": {"a": 3.294, "b": 5.771, "c": 5.372}, "sites": [["In", "2a", 0, 0.176, 0], ["Al", "2b", 0.5, 0.3394, 0.4984], ["N", "2a", 0, 0.1893, 0.5937], ["N", "2b", 0.5, 0.3659, 0.1484]], "relaxed_in": "r²SCAN", "starting_structure": "an ordered model of a disordered alloy, made by putting other elements into a structure from the Materials Project or the Crystallography Open Database and relaxing it with the learned potential PET-OMat"}, "ground_state": {"method": "r²SCAN", "program": "dft", "energy_above_hull_meV_per_atom": 39, "magnetic_order": "none"}, "notes_on_the_results": {"notes": ["The same calculation in plain r²SCAN gives 73.19 eV. Part of that difference is the core's own, and alike in all of the element's crystals.", "The remaining notes are on the crystal's structure and ground state.", "Another structure of this formula, one from the Materials Project in space group Pna2_1, lies 26 meV per atom below the crystal."]}, "run_times": {"this_property": ["HSE06 single point (8 atoms, 64 k-points): 12 s on 16 vCPUs (AMD EPYC).", "r²SCAN DFPT permittivity and Born charges with their ground state (8 atoms, 168 k-points, 832-point k-mesh for the density and further k-points of its own for the field's response): 36 s on 16 vCPUs (AMD EPYC).", "pydefect, image-charge correction: 2 s on 4 vCPUs (AMD EPYC).", "HSE06 ΔSCF core-level binding energy from a ground state and a spin-polarised core-hole run (64 atoms, 2×2×2 k-mesh): 10 min on 32 vCPUs (AMD EPYC).", "r²SCAN single point (8 atoms, 64 k-points): 5 s on 4 vCPUs (AMD EPYC).", "r²SCAN ΔSCF core-level binding energy from a ground state and a spin-polarised core-hole run (64 atoms, 2×2×2 k-mesh): 48 s on 16 vCPUs (AMD EPYC).", "Together these used 6.0 vCPU-hours."]}}